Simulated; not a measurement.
{"formula": "Pb2V5O12", "space_group": "P2/c", "property": "band gap and magnetic moments under pressure", "method": {"name": "r²SCAN+U (U = 1 eV on V), from cells of slightly less and more volume with the shape and atoms relaxed, at 0 K", "program": "dft", "known_error": "In our tests of r²SCAN on nine mostly stiff crystals without moments, the gap's dE/d ln V was on average 1.0 eV from the measured one and its dE/dP 7 meV per GPa, though a soft crystal's error per GPa can be many times that, and those tests say nothing of a magnet's slopes."}, "notes": ["The slopes leave out spin–orbit coupling, which can change them.", "The remaining notes are on the crystal's structure and ground state.", "r²SCAN+U can choose the wrong magnetic order, or give one to a crystal that really has none.", "A U can give moments to a compound with one d electron that really has none, as it does the metal SrVO₃, and VO₂, whose ions really pair."], "structure": {"cell": {"a": 8.35, "b": 5.155, "c": 11.879, "beta": 98.62}, "sites": [["Pb", "4g", 0.2801, 0.349, 0.1782], ["V", "2e", 0, 0.8859, 0.25], ["V", "4g", 0.1514, 0.1243, 0.4738], ["V", "4g", 0.4359, 0.1116, 0.8834], ["O", "2e", 0, 0.5723, 0.25], ["O", "2f", 0.5, 0.0515, 0.25], ["O", "4g", 0.0623, 0.0179, 0.1062], ["O", "4g", 0.1691, 0.4352, 0.4866], ["O", "4g", 0.2125, 0.0088, 0.3294], ["O", "4g", 0.3636, 0.0317, 0.0304], ["O", "4g", 0.4538, 0.424, 0.8664]], "relaxed_in": "r²SCAN+U (U = 1 eV on V)", "starting_structure": "a measured one from the Crystallography Open Database"}, "values": {"gap_slope_with_pressure_meV_per_GPa": -26.8, "gap_slope_with_log_volume_eV": 1.12, "least_direct_gap_slope_with_log_volume_eV": 1.19, "log_moment_slope_with_log_volume": 0.1, "hydrostatic_bulk_modulus_GPa": 41.8}, "ground_state": {"method": "r²SCAN+U", "program": "dft", "energy_above_hull_meV_per_atom": 1, "band_gap_eV": 1.83, "band_gap_with_spin_orbit_eV": 1.8, "magnetic_order": "antiferromagnetic"}, "notes_on_the_results": {"notes": ["With 2% less and more volume (steps of 0.02 in ln V), and the shape and atoms relaxed, in the same magnetic order, the pressure changes by +0.84 and −0.83 GPa, which is a bulk modulus of 41.8 GPa. Each 1% of volume changes a by −0.01%, b by 0.97% and c by 0.05%, and the angles too.", "The r²SCAN+U gap changes by −22 meV when squeezed and by +23 meV when stretched, so dE/d ln V is 1.12 eV and dE/dP is −26.8 meV per GPa.", "The least direct gap changes by −23 meV when squeezed and by +25 meV when stretched, so its dE/d ln V is 1.19 eV and its dE/dP is −28.4 meV per GPa.", "The integral of the spin density's size, which is 0.33 μB per atom, changes by −0.21% when squeezed and by +0.21% when stretched, so d ln m/d ln V is 0.10."]}, "run_times": {"this_property": ["r²SCAN+U relaxation in a fixed cell, 7 runs (76 atoms, 48 k-points, spin-polarised): from 60 s (1 step) to 4.0 min (6 steps) on 16 vCPUs (AMD EPYC), summing to 19 min.", "r²SCAN+U single point with band energies, 3 runs (76 atoms, 48 k-points, bands at 24 k-points, spin-polarised): 88 to 96 s each on 16 vCPUs (AMD EPYC), summing to 4.7 min.", "Together these used 6.2 vCPU-hours."]}}